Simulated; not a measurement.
{"material": "amorphous SiO₂/largely crystalline HfO₂ with an oxide layer of 50% La and 50% Lu, at 10.9×10¹⁴ cations/cm²", "family": "thinner and thicker dipole layers between amorphous silica and largely crystalline hafnia", "design": {"dopant": "La", "codopant": "Lu", "share": 50, "cations": 12}, "added_cations_1e14_per_cm2": {"La": 5.44, "Lu": 5.44}, "method": "Learned potentials made this structure. NEP89 quenched the two films, and PET-MAD relaxed them, and then, with every mass set to 25 u, melted the middle of the stack at 5000 K, held it at 3200 K for 4.5 ps, cooled it to 1400 K in 9 ps and then to 100 K, and relaxed it. r²SCAN at 500 eV (PAW, Γ point, dipole correction) then relaxed it for up to 12 steps, towards 0.12 eV/Å. Atoms tagged 0 stayed where the potentials put them, and those tagged 2 moved as one body. The undoped stacks' and crystalline oxides' values were calculated beforehand in the DFT code, with the same PAW files. A threshold shift is the vacuum step of a blank, which is the same stack with a layer of HfO₂, less this stack's. The blank's layer has as many cations as this one. What HSE06 adds to the blank is taken from a blank with eight. No cell was tested for whether bonds still join the silica to the hafnia.", "check_against_measurements": "At this dose the method failed its check. With La, Al and Y, mean shifts from the blank were 0.37 V off, where predicting no shift gives 0.29, though the three came out in the measured order. From the stack with no layer, which wasn't the check's zero, they were 0.20 V off. The measured values were interpolated or scaled from other doses, and the other elements and quantities are unchecked at this one. Measured with La alone, in other stacks: −55 mV for each 10¹⁴/cm² (Suarez-Segovia et al., IEEE Electron Device Letters), and −0.35 V from a cap of unknown dose (Sato et al., VLSI Symposium 2008). No measured shift was compared for Lu.", "limits": "There is no silicon channel, gate metal or fixed charge, and the layer was put at the interface by hand. The potentials have no explicit long-range electrostatics. PET-MAD's energies favour large dipoles more than r²SCAN's do, so it probably exaggerates differences between layers. The slab's free faces can set its gap. The melt's height is fixed by an assumed volume for each oxide, which the added thickness mostly repeats.", "note": "This is one small glass. Its step scatters from glass to glass by 0.6 to 1.2 V, depending on the layer, so only the mean of many is a prediction. A state's shares are as the DFT code divides it among the atoms, and another division would give other shares.", "zero_of_the_shifts": "The blank only adds HfO₂ to HfO₂, which should shift nothing, yet its vacuum step lies 0.41 ± 0.05 V from that of the stack with no layer, for an unknown cause. So the zero of these shifts is unsure by about that much, and those from the blank were mostly more negative than the measured ones.", "threshold_shift_of_all_cells_V": {"mean": -0.626, "standard_error": 0.07, "cells": 127, "mean_from_the_stack_with_no_layer": -0.213}, "r2SCAN": {"vacuum_step_hafnia_less_silica_eV": -1.261, "slab_gap_eV": 3.972, "highest_filled_state_shares": {"O": 0.93, "Si": 0.01, "Hf": 0.0, "Lu": 0.04, "La": 0.02}, "lowest_empty_state_shares": {"O": 0.39, "Si": 0.0, "Hf": 0.61, "Lu": 0.0, "La": 0.0}, "threshold_shift_V": -0.731, "largest_force_left_eV_per_angstrom": 0.11, "dopants": {"La": {"effective_coordination_number": 6.0, "oxygen_bond_angstrom": 2.461, "share_of_its_oxygens_on_Si": 0.46, "share_of_its_oxygens_on_Hf": 0.42}, "Lu": {"effective_coordination_number": 5.03, "oxygen_bond_angstrom": 2.197, "share_of_its_oxygens_on_Si": 0.56, "share_of_its_oxygens_on_Hf": 0.32}}, "Si_O_Si_bridges": 39, "oxygens_on_one_Si": 18, "O_O_bonds": 0}, "structure_from_the_learned_potentials": {"cell_angstrom": [10.5, 10.5, 31.0], "elements": "O O Si O Si Si Si O O O O Si O O O O O O O Si O Si O Si O Si Si O O Si O Si O O O O O Si O O Si O Si Si O O Si O O O O Si Si O O O Si O Si O O O O O O O O Si O Si Si O Hf O O Hf O Hf O O Hf O Hf O O O O O Hf Hf O O Hf O O O O Hf O O Hf O O O O O O O Hf Hf O O O O Hf O Hf O Hf Hf O O Hf Hf Hf O O Hf O O Hf O Hf O O O O Hf O Hf O O O O Lu O O O O O O Lu O O Lu La O O La O Lu O O La O Lu La O O Lu O La La O", "tags": "011100011011011010010101011011011011110001000101111110110001100010011101221111111222212112211211212112111122122121222221122211212222211122112121111111111111111111111111111111", "positions_angstrom": [[1.367, 3.552, 9.113], [10.405, 5.748, 10.358], [7.102, 4.513, 9.479], [2.715, 7.877, 13.099], [2.68, 0.043, 7.318], [1.785, 3.06, 7.617], [7.221, 2.867, 6.002], [5.486, 5.516, 13.27], [7.481, 7.785, 10.965], [1.906, 1.447, 7.55], [9.791, 8.624, 15.46], [6.361, 8.871, 14.656], [5.672, 4.278, 8.705], [8.831, 5.043, 18.394], [6.48, 10.337, 11.482], [3.459, 10.0, 8.664], [7.144, 10.291, 14.34], [0.466, 3.497, 6.692], [2.461, 7.602, 8.644], [9.14, 2.398, 10.707], [6.526, 1.433, 5.601], [3.876, 8.689, 12.42], [8.234, 2.994, 7.354], [7.487, 9.37, 10.695], [9.153, 5.465, 6.624], [2.477, 4.399, 15.272], [8.438, 6.246, 17.415], [6.089, 9.77, 6.835], [4.416, 3.702, 11.561], [8.987, 7.347, 14.786], [8.081, 5.749, 8.943], [10.338, 10.271, 10.466], [10.356, 3.329, 11.151], [5.876, 3.805, 6.215], [8.399, 4.614, 13.051], [9.052, 9.684, 11.23], [1.326, 5.482, 15.106], [0.796, 4.425, 10.408], [10.291, 7.312, 7.937], [7.688, 7.738, 7.412], [4.943, 3.433, 7.526], [3.555, 10.349, 12.404], [8.811, 6.591, 7.745], [9.366, 3.856, 6.472], [3.839, 0.305, 6.17], [3.958, 8.355, 10.823], [5.399, 0.698, 6.567], [2.03, 4.665, 11.436], [8.277, 2.416, 14.745], [6.667, 5.024, 10.98], [0.93, 0.04, 11.64], [8.032, 3.096, 13.308], [5.729, 4.412, 12.19], [5.242, 8.067, 8.625], [7.976, 3.193, 9.908], [8.625, 1.96, 12.228], [3.756, 8.474, 9.196], [8.5, 3.417, 5.082], [6.584, 8.789, 8.002], [3.027, 3.89, 13.816], [1.558, 0.469, 14.088], [1.533, 9.385, 7.022], [3.312, 3.668, 7.315], [7.314, 9.8, 9.051], [8.84, 7.67, 18.058], [0.505, 9.265, 9.414], [5.182, 1.82, 7.757], [2.107, 0.624, 12.587], [7.402, 7.611, 14.453], [2.941, 3.628, 12.242], [1.046, 8.33, 8.2], [9.766, 1.172, 9.851], [8.404, 9.71, 24.383], [4.906, 0.645, 25.91], [1.522, 4.98, 18.438], [1.277, 0.399, 19.904], [9.94, 1.553, 19.85], [5.069, 5.554, 20.476], [8.369, 9.527, 22.175], [6.665, 4.26, 20.323], [10.12, 2.767, 21.742], [10.151, 5.578, 24.102], [1.399, 4.458, 24.387], [3.154, 0.322, 24.099], [3.152, 5.569, 24.092], [6.785, 6.784, 20.088], [10.154, 0.327, 24.091], [3.751, 5.075, 16.035], [1.418, 5.373, 20.35], [6.653, 7.045, 25.484], [1.401, 0.644, 25.912], [1.328, 9.134, 22.252], [4.969, 0.206, 19.93], [1.399, 3.086, 25.861], [4.675, 1.744, 21.434], [10.383, 0.756, 16.421], [4.898, 3.087, 25.865], [8.485, 5.485, 20.567], [3.151, 3.043, 23.905], [4.985, 9.513, 22.242], [6.568, 2.785, 21.689], [8.4, 5.897, 25.918], [4.564, 1.09, 18.191], [2.486, 7.154, 20.4], [1.448, 1.734, 21.628], [8.455, 4.226, 22.203], [10.152, 8.3, 23.904], [6.652, 8.298, 23.901], [6.626, 8.116, 21.779], [10.153, 7.048, 25.49], [4.903, 5.896, 25.906], [6.684, 9.432, 20.224], [10.154, 3.051, 23.904], [10.196, 4.101, 20.267], [3.154, 7.042, 25.48], [3.153, 8.295, 23.896], [10.154, 1.794, 25.485], [6.654, 0.326, 24.094], [6.654, 1.792, 25.489], [3.128, 2.923, 21.871], [8.379, 1.7, 21.914], [8.404, 0.644, 25.911], [1.403, 9.709, 24.383], [3.153, 1.792, 25.489], [9.997, 8.268, 21.759], [4.94, 4.182, 22.286], [8.402, 8.339, 25.857], [3.236, 8.493, 21.76], [4.902, 8.337, 25.854], [8.405, 3.086, 25.859], [4.902, 4.454, 24.386], [6.654, 5.573, 24.095], [8.403, 4.461, 24.389], [2.453, 8.402, 16.224], [1.871, 1.854, 18.673], [4.829, 7.036, 21.804], [1.405, 8.338, 25.856], [4.904, 9.708, 24.383], [1.412, 4.298, 22.235], [8.312, 0.305, 20.331], [1.405, 5.896, 25.913], [5.816, 3.322, 16.819], [6.648, 3.047, 23.908], [8.337, 6.977, 22.028], [5.565, 0.774, 13.104], [3.07, 10.166, 20.576], [8.011, 10.332, 18.195], [6.376, 3.005, 12.948], [10.32, 6.634, 20.61], [10.03, 9.525, 20.135], [6.837, 6.391, 17.216], [8.791, 6.28, 11.666], [4.631, 0.923, 15.077], [9.817, 7.107, 13.432], [6.61, 8.315, 18.242], [6.392, 1.177, 16.587], [9.024, 6.103, 15.872], [2.444, 2.1, 12.064], [2.624, 0.376, 16.371], [4.604, 8.902, 18.829], [3.031, 7.686, 18.207], [2.066, 3.105, 16.204], [1.487, 9.594, 18.352], [9.635, 0.434, 14.337], [5.931, 8.937, 16.2], [1.432, 7.47, 14.64], [0.089, 3.186, 17.864], [6.681, 1.503, 20.043], [4.376, 5.967, 18.684], [9.917, 9.467, 17.62], [5.203, 8.785, 13.45], [3.76, 3.609, 17.977], [5.995, 5.115, 15.469], [3.288, 4.237, 20.355]]}, "structure_after_r2SCAN": {"cell_angstrom": [10.5, 10.5, 31.0], "elements": "O O Si O Si Si Si O O O O Si O O O O O O O Si O Si O Si O Si Si O O Si O Si O O O O O Si O O Si O Si Si O O Si O O O O Si Si O O O Si O Si O O O O O O O O Si O Si Si O Hf O O Hf O Hf O O Hf O Hf O O O O O Hf Hf O O Hf O O O O Hf O O Hf O O O O O O O Hf Hf O O O O Hf O Hf O Hf Hf O O Hf Hf Hf O O Hf O O Hf O Hf O O O O Hf O Hf O O O O Lu O O O O O O Lu O O Lu La O O La O Lu O O La O Lu La O O Lu O La La O", "tags": "011100011011011010010101011011011011110001000101111110110001100010011101221111111222212112211211212112111122122121222221122211212222211122112121111111111111111111111111111111", "positions_angstrom": [[1.367, 3.552, 9.113], [10.547, 5.884, 10.268], [7.102, 4.512, 9.47], [2.585, 8.022, 12.964], [2.68, 0.043, 7.318], [1.785, 3.06, 7.617], [7.221, 2.867, 6.002], [5.215, 5.593, 13.036], [7.422, 7.83, 10.919], [1.906, 1.447, 7.55], [9.662, 8.845, 15.254], [6.26, 9.152, 14.462], [5.672, 4.278, 8.705], [8.592, 5.172, 18.032], [6.407, 10.409, 11.41], [3.459, 10.0, 8.664], [7.021, 10.574, 14.151], [0.466, 3.497, 6.692], [2.461, 7.602, 8.644], [9.204, 2.506, 10.718], [6.526, 1.433, 5.601], [3.799, 8.799, 12.34], [8.234, 2.994, 7.354], [7.427, 9.416, 10.681], [9.153, 5.465, 6.624], [2.12, 4.462, 14.917], [8.282, 6.434, 17.1], [6.089, 9.77, 6.835], [4.508, 3.406, 11.586], [8.86, 7.591, 14.554], [8.081, 5.749, 8.943], [10.298, 10.29, 10.436], [10.368, 3.516, 11.129], [5.876, 3.805, 6.215], [8.462, 4.805, 12.96], [8.984, 9.76, 11.183], [0.956, 5.415, 14.429], [0.875, 4.53, 10.351], [10.291, 7.312, 7.937], [7.688, 7.738, 7.412], [4.943, 3.433, 7.526], [3.477, 10.451, 12.252], [8.811, 6.591, 7.745], [9.366, 3.856, 6.472], [3.839, 0.305, 6.17], [3.96, 8.378, 10.79], [5.399, 0.698, 6.567], [2.212, 4.721, 11.263], [8.399, 2.665, 14.771], [6.629, 5.024, 10.942], [0.847, -0.02, 11.651], [8.112, 3.317, 13.331], [5.697, 4.417, 12.14], [5.242, 8.067, 8.625], [8.003, 3.218, 9.892], [8.679, 2.133, 12.25], [3.756, 8.474, 9.196], [8.5, 3.417, 5.082], [6.584, 8.789, 8.002], [2.968, 3.816, 13.669], [1.51, 0.659, 13.976], [1.533, 9.385, 7.022], [3.312, 3.668, 7.315], [7.314, 9.8, 9.051], [8.698, 7.809, 17.842], [0.505, 9.265, 9.414], [5.182, 1.82, 7.757], [2.032, 0.696, 12.468], [7.295, 7.89, 14.254], [2.953, 3.574, 12.093], [1.046, 8.33, 8.2], [9.837, 1.261, 9.889], [8.192, 9.93, 23.974], [4.694, 0.865, 25.502], [1.273, 5.158, 18.063], [1.083, 0.57, 19.614], [9.748, 1.744, 19.517], [4.86, 5.764, 20.078], [8.174, 9.736, 21.796], [6.45, 4.469, 19.922], [9.9, 2.969, 21.362], [9.94, 5.798, 23.693], [1.188, 4.678, 23.978], [2.942, 0.542, 23.69], [2.941, 5.789, 23.684], [6.563, 6.99, 19.717], [9.942, 0.547, 23.682], [3.186, 5.375, 15.763], [1.184, 5.55, 19.96], [6.442, 7.265, 25.075], [1.19, 0.864, 25.503], [1.117, 9.358, 21.825], [4.777, 0.409, 19.593], [1.188, 3.306, 25.453], [4.488, 1.973, 21.061], [10.298, 0.919, 16.29], [4.687, 3.307, 25.457], [8.277, 5.692, 20.171], [2.94, 3.263, 23.496], [4.79, 9.724, 21.846], [6.363, 3.014, 21.291], [8.189, 6.117, 25.509], [4.378, 1.277, 17.843], [2.29, 7.309, 20.053], [1.233, 1.942, 21.298], [8.231, 4.441, 21.808], [9.941, 8.52, 23.496], [6.441, 8.518, 23.492], [6.412, 8.311, 21.394], [9.942, 7.268, 25.081], [4.691, 6.116, 25.498], [6.493, 9.66, 19.884], [9.942, 3.271, 23.495], [9.972, 4.294, 19.896], [2.942, 7.262, 25.071], [2.941, 8.515, 23.488], [9.943, 2.014, 25.076], [6.443, 0.546, 23.685], [6.442, 2.012, 25.08], [2.913, 3.12, 21.475], [8.156, 1.915, 21.549], [8.193, 0.864, 25.502], [1.191, 9.929, 23.974], [2.942, 2.012, 25.081], [9.785, 8.463, 21.367], [4.725, 4.41, 21.881], [8.191, 8.559, 25.448], [3.041, 8.704, 21.354], [4.691, 8.557, 25.446], [8.193, 3.306, 25.45], [4.691, 4.674, 23.978], [6.442, 5.793, 23.686], [8.192, 4.681, 23.98], [2.268, 8.495, 15.95], [1.694, 2.008, 18.388], [4.618, 7.248, 21.415], [1.194, 8.558, 25.447], [4.693, 9.928, 23.974], [1.209, 4.506, 21.844], [8.104, 0.518, 19.977], [1.194, 6.116, 25.504], [5.465, 3.648, 16.415], [6.436, 3.267, 23.499], [8.126, 7.186, 21.638], [5.429, 1.069, 12.848], [2.894, 10.44, 20.277], [7.832, 10.507, 17.852], [6.464, 3.182, 13.012], [10.117, 6.827, 20.244], [9.81, 9.722, 19.758], [6.703, 6.66, 16.877], [8.828, 6.358, 11.513], [4.526, 1.119, 14.791], [9.719, 7.373, 13.212], [6.461, 8.562, 17.93], [6.229, 1.512, 16.297], [8.959, 6.34, 15.605], [2.282, 2.138, 11.811], [2.519, 0.477, 16.182], [4.387, 9.055, 18.58], [2.817, 7.823, 17.902], [1.731, 3.219, 15.907], [1.365, 9.707, 18.12], [9.582, 0.603, 14.186], [5.756, 9.195, 15.98], [1.255, 7.484, 14.396], [-0.182, 3.251, 17.491], [6.487, 1.723, 19.649], [4.212, 6.114, 18.247], [9.778, 9.608, 17.393], [5.093, 8.875, 13.342], [3.429, 3.774, 17.644], [5.418, 5.595, 15.315], [3.068, 4.44, 19.966]]}, "run_times": ["melt and quench of 2 cells with the learned potential PET-MAD, 64 runs (174 atoms): 2,757 to 5,370 s each on 4 vCPUs (AMD EPYC, Intel Xeon).", "r²SCAN relaxation, 128 runs (174 atoms): 119 to 1,285 s each on 16 vCPUs (AMD EPYC, Intel Xeon).", "HSE06 single point, 3 runs (174 atoms): 583 to 1,109 s each on 16 vCPUs (AMD EPYC, Intel Xeon)."]}